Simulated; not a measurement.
{"formula": "GaSe", "space_group": "R-3m", "property": "one free layer's structure and bands, and the energy to peel it off the crystal", "method": {"name": "r²SCAN+rVV10, with HSE06 for the gap that is marked so", "program": "dft", "known_error": "In our tests its exfoliation energies lay within the wide scatter of measurements for three crystals and 35% under the one measurement for a fourth, the gaps of 11 monolayers were on average a fifth narrower than tunnelling spectra give on a substrate (which itself narrows them), and the ionisation energies of three dichalcogenides were within 0.15 eV of the usual values on a substrate, so that with the narrow gaps their affinities came out 0.4 to 0.6 eV too large, while wide-gap BN's ionisation energy was 1.5 eV too small. Those tests were all without HSE06."}, "notes": ["Here k is in the reciprocal vectors of the layer's cell.", "The layer's values leave out spin–orbit coupling.", "The shortest contact between the crystal's layers is Se–Se.", "The layer was relaxed with about 14 Å of vacuum between its images, keeping its symmetry, and wasn't tested for distortions or unstable vibrations. Its cell is converged to about 0.3% by its stress, with any steps made between relaxations in fixed cells.", "The space group and the ground state are the bulk crystal's, as are the sizes of the errors in the later notes, though their warnings about the method hold for the layer too.", "The remaining notes are on the crystal's structure and ground state.", "The gap in r²SCAN+rVV10 is typically 20 to 30% too narrow, by our tests."], "caution": "Some of these results are doubtful; see the notes after them.", "structure": {"free_layer": {"layer_group_in_its_standard_setting": "p-3m1", "cell": {"a": 3.765, "b": 3.765, "gamma": 120.0}, "columns": ["element", "x", "y", "height_Å"], "atoms": [["Ga", 0.0, 0.0, -1.212], ["Ga", 0.0, 0.0, 1.212], ["Se", 0.3333, 0.6667, -2.364], ["Se", 0.6667, 0.3333, 2.364]], "relaxed_in": "r²SCAN+rVV10"}, "bulk_crystal": {"cell": {"a": 3.765, "c": 24.049}, "sites": [["Ga", "6c", 0, 0, 0.0504], ["Se", "6c", 0, 0, 0.235]], "relaxed_in": "r²SCAN+rVV10", "starting_structure": "a calculated one from the Alexandria database"}}, "values": {"exfoliation_energy_meV_per_Å2": 15.5, "exfoliation_energy_meV_per_atom": 48, "layer_band_gap_eV": 2.39, "layer_gap_is_direct": null, "layer_least_direct_gap_eV": 2.48, "layer_least_direct_gap_at": "Γ", "layer_band_gap_hse06_eV": 2.82, "layer_ionisation_energy_eV": 6.03, "layer_electron_affinity_eV": 3.64, "layer_magnetic_order": "none", "layer_thickness_between_outermost_nuclei_Å": 4.73, "layer_strain_when_freed_percent": 0.0, "layer_spacing_in_the_crystal_Å": 8.02, "shortest_contact_between_layers_Å": 3.94}, "ground_state": {"method": "r²SCAN+rVV10", "program": "dft", "energy_above_hull_meV_per_atom": 0, "magnetic_order": "none"}, "notes_on_the_results": {"notes": ["The layer's gap comes out indirect, with its valence top at a point near k = (0.08, 0.06) and its conduction bottom at Γ, but by under 0.1 eV, too little for the method to settle.", "In HSE06, by the DFT code, at the same positions and without spin–orbit coupling, the layer's gap is 2.82 eV, direct or nearly so. The crystal's gap in HSE06 is 1.70 eV."]}, "run_times": {"this_property": ["r²SCAN+rVV10 single point, 5 runs (4 atoms): from 5 s to 8 s (both of those: 144 k-points) on 4 vCPUs (AMD EPYC), summing to 32 s.", "r²SCAN+rVV10 relaxation in a fixed cell, 2 runs (4 atoms, 36 k-points, cell with vacuum): 7 s (2 steps) and 9 s (5 steps) on 4 vCPUs (AMD EPYC).", "r²SCAN+rVV10 single point with band energies, 2 runs (4 atoms, 36 k-points, cell with vacuum): 7 s (bands at 11 k-points) and 10 s (bands at 39 k-points) on 4 vCPUs (AMD EPYC).", "HSE06 single point with band energies, 2 runs (4 atoms): 15 s (36 k-points, bands at 2 k-points, cell with vacuum) and 19 s (196 k-points, bands at 3 k-points) on 16 vCPUs (AMD EPYC).", "Together these used 13 vCPU-minutes."]}}